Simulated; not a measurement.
{"formula": "CrNbF6", "space_group": "P-1", "property": "magnetic ordering temperature, exchange couplings and magnons", "method": {"name": "r²SCAN+U (U = 1 eV on Cr) fit to collinear orders' energies, with a classical Monte Carlo", "program": "The DFT code and UppASD 6.0.2", "known_error": "On oxides and fluorides with a U it was mostly too low, and came within a quarter of the measured ordering temperature for 7 of 9 in our first test but only 1 of 11 in a second, where it gave 0.1 to 2 times the measured one, and it was far too high for a ferromagnetic iodide."}, "notes": ["These values belong to the calculated collinear order, which may well not be the real one, and another order would have others.", "The couplings are from the energies of collinear orders, with the relaxed crystal held. 15 runs were made, in cells of up to 32 atoms. The k-meshes have 45 to 180 points.", "The magnons are from linear spin-wave theory without anisotropy.", "The Curie–Weiss temperature is much rougher than an ordering temperature, and can have the wrong sign where couplings compete.", "A coupling's neighbours are the number of such pairs that an atom of its first site has, on average.", "With a U the couplings and magnons may still be too strong. Classical spins order too low, which can hide that in the temperature.", "The remaining notes are on the crystal's structure and ground state.", "r²SCAN+U can choose the wrong magnetic order, or give one to a crystal that really has none."], "caution": "The crystal's structure or ground state is in some doubt; see the notes after the results.", "structure": {"cell": {"a": 5.174, "b": 5.203, "c": 5.565, "alpha": 63.89, "beta": 89.95, "gamma": 62.65}, "sites": [["Cr", "1a", 0, 0, 0], ["Nb", "1f", 0.5, 0, 0.5], ["F", "2i", 0.1294, 0.1121, 0.2578], ["F", "2i", 0.2542, 0.1207, 0.7571], ["F", "2i", 0.4065, 0.4499, 0.2747]], "relaxed_in": "r²SCAN+U (U = 1 eV on Cr)", "starting_structure": "a calculated one from the Alexandria database"}, "values": {"neel_temperature_K": 44, "mean_field_temperature_K": 67, "curie_weiss_temperature_K": 24, "model_keeps_the_order": true, "magnon_bandwidth_meV": 41, "fastest_magnon_speed_km_per_s": 2.1, "slowest_magnon_speed_km_per_s": 0.94, "mean_spins_with_what_they_induce_μB": {"Cr": 4.0, "Nb": 1.0}, "chief_couplings": [{"pair": "Cr–Nb", "distance_Å": 3.8, "neighbours": 2, "spins": "parallel", "J_meV": 3.25}, {"pair": "Cr–Nb", "distance_Å": 3.8, "neighbours": 2, "spins": "opposed", "J_meV": -1.16}, {"pair": "Cr–Nb", "distance_Å": 4.05, "neighbours": 2, "spins": "parallel", "J_meV": 4.41}, {"pair": "Cr–Cr", "distance_Å": 5.17, "neighbours": 2, "spins": "opposed", "J_meV": -0.12}, {"pair": "Cr–Cr", "distance_Å": 5.2, "neighbours": 2, "spins": "parallel", "J_meV": 0.13}, {"pair": "Nb–Nb", "distance_Å": 5.17, "neighbours": 2, "spins": "opposed", "J_meV": 0.35}, {"pair": "Nb–Nb", "distance_Å": 5.2, "neighbours": 2, "spins": "parallel", "J_meV": -0.13}]}, "ground_state": {"method": "r²SCAN+U", "program": "dft", "energy_above_hull_meV_per_atom": 30, "magnetic_order": "antiferromagnetic", "kind_of_order_is_decided_in_this_method": false}, "notes_on_the_results": {"notes": ["They are fitted to E = −Σ J e·e over pairs of unit vectors, so a positive J favours parallel spins. There are 7 couplings, out to 5.2 Å, which take in those of longer bonds. The fit misses the energies by 0.02 meV per spin, where those energies span 18 meV per spin.", "All of one atom's couplings add up to: Cr +18.1, Nb +16.7 meV. In such a sum each counts as positive where it favours this order. In the model, parallel spins lie 2.1 meV per spin above this order, with the structure held.", "In the model this order is stable against every small turn, so no spiral, canting or other order lies lower.", "With the same couplings, quantum spins that all had one S would have mean-field and Curie–Weiss temperatures (S + 1)/S times as large as these classical ones. But the model's moments differ in size, and if the real spins do too, no such factor holds.", "The remaining notes are on the crystal's structure and ground state.", "The magnetic order is undecided, since the lowest states are too close to rank with confidence.", "The gap depends on the order: in r²SCAN+U and on the same k-points, another state, with a net moment of 5.0 μB per formula unit, has a gap that is 0.15 eV narrower.", "The crystal has moments on Nb, which has no U, and in our tests on such compounds the gap in r²SCAN+U was typically a third of HSE06's."]}, "run_times": {"this_property": ["r²SCAN+U single point, 15 runs (spin-polarised): from 10 s (8 atoms, 180 k-points) to 24 s (32 atoms, 45 k-points) on 16 vCPUs (AMD EPYC), summing to 3.5 min.", "UppASD, classical Heisenberg Monte Carlo temperature scan with the model's ground state and spin waves (4 spins and 20 couplings per cell, supercells of some thousands of spins): 26 s on 16 vCPUs (AMD EPYC).", "Together these used 64 vCPU-minutes."]}}